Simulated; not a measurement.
{"formula": "C6H2Br2ClF", "space_group": "P2_1/c", "property": "band gap", "method": {"name": "HSE06, without phonons or spin–orbit coupling, but for the values that name the coupling", "program": "dft", "known_error": "In our tests on crystals of molecules or rare-gas atoms, HSE06's gap was 2 to 4.6 eV narrower than our G₀W₀'s and 3.8 narrower than one measured band gap, though 0.3 above one edge of absorption."}, "notes": ["Coordinates of k are in the reciprocal axes of the conventional cell."], "structure": {"cell": {"a": 3.827, "b": 13.329, "c": 14.256, "beta": 93.18}, "sites": [["C", "4e", 0.0683, 0.2149, 0.1629], ["C", "4e", 0.094, 0.2109, 0.5954], ["C", "4e", 0.1869, 0.2303, 0.2564], ["C", "4e", 0.2455, 0.1206, 0.6229], ["C", "4e", 0.3381, 0.1769, 0.7803], ["C", "4e", 0.3703, 0.1018, 0.714], ["H", "4e", 0.0021, 0.2228, 0.5231], ["H", "4e", 0.4899, 0.0304, 0.7323], ["Br", "4e", 0.125, 0.5902, 0.3753], ["Br", "4e", 0.4911, 0.6497, 0.5955], ["Cl", "4e", 0.1475, 0.1382, 0.3395], ["F", "4e", 0.2754, 0.0486, 0.5583]], "relaxed_in": "r²SCAN+rVV10", "starting_structure": "a measured one from the Crystallography Open Database"}, "values": {"band_gap_eV": 4.67, "gap_type": "indirect", "valence_top_at": "zone-boundary point k = (0, 0.5, 0)", "conduction_bottom_at": "zone-boundary point k = (0.5, 0.5, 0)", "least_direct_gap_eV": 4.82, "least_direct_gap_at": "Γ", "band_gap_with_spin_orbit_eV": 4.67}, "ground_state": {"method": "r²SCAN+rVV10", "program": "dft", "energy_above_hull_meV_per_atom": 244, "band_gap_eV": 3.83, "magnetic_order": "none"}, "notes_on_the_results": {"notes": ["Spin–orbit coupling doesn't change the gap in r²SCAN on this structure, and so is taken not to change HSE06's."]}, "run_times": {"this_property": ["HSE06 single point with band energies (48 atoms, 10 k-points, bands at 6 k-points): 30 s on 32 vCPUs (Intel Xeon).", "r²SCAN single point (48 atoms, 12 k-points): 15 s on 4 vCPUs (Intel Xeon).", "r²SCAN single point (48 atoms, 56 k-points): 23 s on 16 vCPUs (Intel Xeon).", "r²SCAN single point with band energies, 3 runs (48 atoms, 12 k-points): from 17 s (bands at 17 k-points) to 36 s (bands at 69 k-points) on 16 vCPUs (Intel Xeon), summing to 86 s.", "r²SCAN+SOC single point with band energies (48 atoms, 12 k-points, with a search for the band edges over many further k-points): 54 s on 16 vCPUs (Intel Xeon).", "Together these used 60 vCPU-minutes.", "Of these, the runs added for a study of the band edges with spin–orbit coupling (methods run: r²SCAN, r²SCAN+SOC) used 44 vCPU-minutes.", "A calculation may also rest on runs that weren't added for it."]}}